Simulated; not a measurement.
{"material": "AlN with Mg on 16.7% of the cation sites and Hf on 16.7% of the cation sites, as a (0001) film at +2% biaxial strain", "wanted": "its permittivity, stiffness and piezoelectric constants", "series": ["AlN with 8 Mg on cation sites and 8 X on cation sites, in a cell of 48 formula units, as a film at +2% strain: the element X changes", "AlN with n Mg on cation sites and n Hf on cation sites, in a cell of 48 formula units, as a film at +2% strain: the number n changes", "AlN with 8 Mg on cation sites and 8 Hf on cation sites, in a cell of 48 formula units, as a film: the strain changes", "AlN with 8 X on cation sites and 8 Hf on cation sites, in a cell of 48 formula units, as a film at +2% strain: the element X changes"], "method": "Plane-wave PAW DFT in our DFT code, at 0 K, in a neutral periodic cell of 48 formula units, Al32Mg8Hf8N48, with a smooth cutoff centred at 570 eV (510 in HSE06). Structures were searched with the learned potential PET-MAD, and relaxed on the forces of r²SCAN+rVV10. The cations are in one fixed quasi-random arrangement. The film is a bulk cell with no surfaces, whose plane is held at this strain from the same composition's stress-free wurtzite phase (positive is tensile). Its height is free. Values in r²SCAN, PBEsol and LDA are each relaxed again in that functional, on its own lattice. Gaps are between the last filled and the first empty level on four k-points that include Γ, after a search for lower electronic states, and HSE06's are on the r²SCAN+rVV10 structures. Optical permittivities and Born charges are by perturbation theory, on k-points that our DFT code refines. The ions' harmonic response, the stiffness and the Berry phases are by finite differences on the k-point (¼, ¼, ¼).", "definitions": "Permittivities are relative and at fixed strain, stiffnesses are at fixed field, and piezoelectric constants are the proper ones. All are those of one domain, with no part from moving walls, hopping defects or a change of phase. Axis 3 is c, from a cation to the anion that it bonds along c, and the tensors are averaged about it. d33f = e33/C33 and e31f = e31 − e33·C13/C33 are a clamped film's, kt² = e33²/(e33² + ε₀·ε33·C33), and the sound speed is the longitudinal one at open circuit. Stiffnesses are the slopes of the stress in the strained state, and C13 is that of σ3. The effective polar frequency is that at which one vibration with all the Born charges' strength would give the ions' part of the permittivity. The shifts are means along axis 3, for a field or a strain along it, and linearity is tested only there. Coordinations are Hoppe's effective ones.", "known_errors": ["Mean errors of r²SCAN+rVV10 against measurements at room temperature, with marks that were set beforehand: undoped wurtzites' stiffness, 5% on 15 values (mark 10%); undoped wurtzites' piezoelectric constants, 17% on 6 values (mark 20%); undoped wurtzites' static permittivity, 8% on 5 values (mark 15%); AlScN's stiffness, 5% on 14 values (mark 10%) and 8% on 6 changes with doping (mark 50%); AlScN's piezoelectric constants e, 10% on 11 values (mark 20%) and 22% on 2 changes with doping (mark 50%); AlScN's piezoelectric constants d, 13% on 7 values (mark 30%); d33 in wurtzite alloys other than AlScN, 57% on 4 values (mark 30%), which misses; their gain in d33, 37% on 6 changes with doping (mark 50%); AlN alloys' coupling, 36% on 7 values (mark 30%) and 65% on 2 changes with doping (mark 50%), which misses; AlN alloys' sound speed, 6% on 5 values (mark 7%) and 20% on 3 changes with doping (mark 50%); AlN alloys' static permittivity, 19% on 8 values (mark 20%); wurtzites' optical permittivity, 12% on 11 values (mark 10%) and 37% on 5 changes with doping (mark 50%), which misses.", "For AlN and its alloys alone, the sizes were off by these amounts: static permittivity −35 to +15% (9 values); constants e −13 to +24% (14 values); constants d −22 to +28% (9 values); coupling −4 to +94% (7 values); stiffness −16 to +14% (19 values); optical permittivity −6 to −3% (3 values).", "Most alloys' measured values are films' or resonators', and laboratories differ by up to about half, so that error may not all be the method's. Strained films, GaN's piezoelectric constants and hosts other than AlN, GaN and ZnO weren't checked against measurements.", "Against denser k-meshes, in three alloys, the semilocal permittivities, stiffnesses and e33 moved by 0.2% at most, and the shears' e by under 2%.", "In 8 polar cells VASP, along our DFT code's patterns of shifts, differed on average by 12.6% in the ions' part of ε33, 1.2% in e33 and 0.3% in C33.", "In 12 nitride alloys, the standard deviation between two or three quasi-random arrangements was 0 to 8% in e33, 1 to 12% in d33f and 0 to 5% in ε33."], "phases": {"wurtzite": {"static_permittivity_33": {"r²SCAN+rVV10": 13.43, "r²SCAN": 13.32, "PBEsol": 14.61, "LDA": 14.48}, "static_permittivity_11": {"r²SCAN+rVV10": 9.19, "r²SCAN": 9.23, "PBEsol": 9.76, "LDA": 9.55}, "optical_permittivity_33": {"r²SCAN+rVV10": 5.07, "r²SCAN": 5.04, "PBEsol": 5.59, "LDA": 5.51}, "optical_permittivity_11": {"r²SCAN+rVV10": 4.8, "r²SCAN": 4.78, "PBEsol": 5.24, "LDA": 5.17}, "e33_C_per_m2": {"r²SCAN+rVV10": 3.1, "r²SCAN": 2.99, "PBEsol": 3.28, "LDA": 3.43}, "e31_C_per_m2": {"r²SCAN+rVV10": -0.64, "r²SCAN": -0.59, "PBEsol": -0.67, "LDA": -0.72}, "e15_C_per_m2": {"r²SCAN+rVV10": -0.15, "r²SCAN": -0.13, "PBEsol": -0.17, "LDA": -0.18}, "d33f_pm_per_V": {"r²SCAN+rVV10": 17.39, "r²SCAN": 16.52, "PBEsol": 21.11, "LDA": 21.44}, "e31f_C_per_m2": {"r²SCAN+rVV10": -2.75, "r²SCAN": -2.54, "PBEsol": -3.2, "LDA": -3.47}, "thickness_coupling_kt2_percent": {"r²SCAN+rVV10": 31.2, "r²SCAN": 29.5, "PBEsol": 34.8, "LDA": 36.5}, "C33_GPa": {"r²SCAN+rVV10": 178, "r²SCAN": 181, "PBEsol": 155, "LDA": 160}, "C11_GPa": {"r²SCAN+rVV10": 293, "r²SCAN": 291, "PBEsol": 275, "LDA": 290}, "C12_GPa": {"r²SCAN+rVV10": 126, "r²SCAN": 121, "PBEsol": 124, "LDA": 133}, "C13_GPa": {"r²SCAN+rVV10": 121, "r²SCAN": 118, "PBEsol": 120, "LDA": 128}, "C44_GPa": {"r²SCAN+rVV10": 113, "r²SCAN": 112, "PBEsol": 105, "LDA": 110}, "sound_speed_along_c_km_per_s": {"r²SCAN+rVV10": 7.42, "r²SCAN": 7.41, "PBEsol": 7.12, "LDA": 7.23}, "gap_eV": {"r²SCAN+rVV10": 2.49, "r²SCAN": 2.53, "PBEsol": 2.07, "LDA": 2.0, "HSE06": 3.29}, "lattice_constants_A": {"r²SCAN+rVV10": [3.301, 4.915], "r²SCAN": [3.304, 4.932], "PBEsol": [3.309, 4.904], "LDA": [3.283, 4.851]}, "what_explains_them_in_r²SCAN+rVV10": {"c_over_a": 1.489, "mean_u": 0.4007, "least_and_most_buckling_of_a_column_A": [0.28, 0.6], "volume_per_cation_site_A3": 23.18, "density_g_per_cm3": 4.713, "by_element": {"Al": {"coordination": 3.9, "bond_A": 1.916, "bader_charge_e": 2.49, "born_charge_11_33_e": [2.61, 2.79], "shift_against_N_pm_per_MV_per_cm": 0.29, "shift_against_N_pm_per_percent_of_strain": 1.27}, "Mg": {"coordination": 4.0, "bond_A": 2.081, "bader_charge_e": 1.7, "born_charge_11_33_e": [1.84, 2.06], "shift_against_N_pm_per_MV_per_cm": 0.4, "shift_against_N_pm_per_percent_of_strain": 2.0}, "Hf": {"coordination": 4.0, "bond_A": 2.06, "bader_charge_e": 2.34, "born_charge_11_33_e": [3.54, 4.2], "shift_against_N_pm_per_MV_per_cm": 0.55, "shift_against_N_pm_per_percent_of_strain": 2.64}, "N": {"coordination": 3.8, "bond_A": 1.956, "bader_charge_e": -2.33, "born_charge_11_33_e": [-2.64, -2.9]}}, "mean_stress_in_the_plane_GPa": 5.8, "effective_polar_frequency_11_33_per_cm": [589, 465], "ions'_part_of_the_permittivity_33": {"linear": 8.36, "between fields of ±1 MV/cm": 8.35}, "with_the_ions_clamped": {"e33_C_per_m2": -0.31, "C33_GPa": 367}, "ions'_part_of_e33_C_per_m2": {"linear": 3.41, "between strains of ±0.5%": 3.41}}}}, "changes": {"from": "AlN with Mg on 16.7% of the cation sites and Hf on 16.7% of the cation sites, as a (0001) film at 0% biaxial strain", "the wurtzite phase's static permittivity along c": {"r²SCAN+rVV10": 1.49, "r²SCAN": 1.42, "PBEsol": 1.82, "LDA": 1.87, "methods_agree_on_the_sign": "yes"}, "the wurtzite phase's e33, in C/m²": {"r²SCAN+rVV10": 0.73, "r²SCAN": 0.71, "PBEsol": 0.83, "LDA": 0.85, "methods_agree_on_the_sign": "yes"}, "the wurtzite phase's d33 with its plane clamped, in pm/V": {"r²SCAN+rVV10": 7.17, "r²SCAN": 6.77, "PBEsol": 9.38, "LDA": 9.48, "methods_agree_on_the_sign": "yes"}, "the wurtzite phase's thickness coupling kt², in %": {"r²SCAN+rVV10": 12.6, "r²SCAN": 12.1, "PBEsol": 14.5, "LDA": 14.8, "methods_agree_on_the_sign": "yes"}, "the wurtzite phase's C33, in GPa": {"r²SCAN+rVV10": -54, "r²SCAN": -53, "PBEsol": -54, "LDA": -56, "methods_agree_on_the_sign": "yes"}}, "r²SCAN+rVV10_structure_of_the_wurtzite_phase": {"cell_A": [[9.902, 0.0, 0.0], [0.0, 11.434, 0.0], [0.0, 0.0, 9.829]], "fractional_positions": {"Al": "0.9940 0.0086 0.0007; 0.1664 0.2406 0.0040; 0.0023 0.1606 0.2527; 0.9930 0.0057 0.5041; 0.1594 0.2500 0.5042; 0.9984 0.1699 0.7517; 0.1682 0.4086 0.7497; 0.9948 0.6734 0.2571; 0.1616 0.9302 0.2530; 0.9948 0.4957 0.5156; 0.9879 0.6691 0.7475; 0.1649 0.9327 0.7526; 0.3303 0.1666 0.2583; 0.5050 0.4032 0.2552; 0.5065 0.2449 0.5127; 0.3383 0.4935 0.0074; 0.5057 0.7537 0.9926; 0.5052 0.9269 0.2586; 0.5134 0.7564 0.5100; 0.4995 0.9144 0.7512; 0.8328 0.2390 0.9976; 0.6665 0.1577 0.2563; 0.6699 0.9971 0.5035; 0.8324 0.2432 0.5066; 0.6715 0.1607 0.7481; 0.8259 0.4101 0.7503; 0.6583 0.4986 0.9931; 0.8347 0.9246 0.2556; 0.6728 0.5009 0.5115; 0.8291 0.7557 0.5060; 0.6712 0.6683 0.7572; 0.8359 0.9236 0.7540", "Mg": "0.1637 0.4068 0.2448; 0.3381 0.0009 0.0000; 0.3383 0.0033 0.4917; 0.3299 0.1606 0.7379; 0.5037 0.4168 0.7423; 0.3429 0.6646 0.7551; 0.6690 0.9947 0.9967; 0.8290 0.7627 0.9936", "Hf": "0.9982 0.4962 0.9807; 0.1593 0.7612 0.9809; 0.1637 0.7576 0.5089; 0.5004 0.2483 0.9840; 0.3351 0.6711 0.2283; 0.3318 0.4921 0.4908; 0.8346 0.4092 0.2470; 0.6719 0.6696 0.2385", "N": "0.9973 0.0027 0.1969; 0.1627 0.2343 0.1959; 0.9950 0.1673 0.4458; 0.1476 0.4152 0.4542; 0.9991 0.0076 0.6948; 0.1495 0.2547 0.6941; 0.9990 0.1725 0.9461; 0.1791 0.4103 0.9512; 0.9942 0.5149 0.1908; 0.1525 0.7596 0.2016; 0.9906 0.6606 0.4549; 0.1463 0.9216 0.4439; 0.9957 0.4983 0.7148; 0.1530 0.7570 0.7184; 0.9929 0.6664 0.9379; 0.1534 0.9320 0.9456; 0.3342 0.0006 0.2221; 0.5041 0.2440 0.2016; 0.3330 0.1898 0.4510; 0.5193 0.4109 0.4506; 0.3329 0.9820 0.6988; 0.5154 0.2423 0.7026; 0.3243 0.1723 0.9499; 0.4973 0.4259 0.9535; 0.3475 0.4919 0.2094; 0.5053 0.7655 0.1919; 0.3440 0.6749 0.4455; 0.5185 0.9090 0.4473; 0.3193 0.4947 0.6923; 0.5167 0.7494 0.6982; 0.3379 0.6613 0.9812; 0.5003 0.9042 0.9404; 0.6695 0.9999 0.2098; 0.8337 0.2362 0.1945; 0.6699 0.1646 0.4498; 0.8339 0.4146 0.4561; 0.6703 0.9985 0.6965; 0.8337 0.2495 0.6975; 0.6782 0.1673 0.9395; 0.8184 0.4068 0.9519; 0.6593 0.4901 0.1924; 0.8430 0.7603 0.2089; 0.6706 0.6637 0.4487; 0.8358 0.9173 0.4512; 0.6826 0.5085 0.7002; 0.8317 0.7537 0.6992; 0.6596 0.6595 0.9568; 0.8479 0.9273 0.9400"}}, "run_times": ["one phase's search with PET-MAD, and its r²SCAN+rVV10 relaxations in our DFT code, 2 runs (96 atoms): 214 to 272 s each on 8 vCPUs (AMD EPYC).", "one phase's r²SCAN+rVV10 relaxations in our DFT code as a clamped film, with starts and steps from PET-MAD (96 atoms): 174 s on 8 vCPUs (AMD EPYC).", "r²SCAN+rVV10 relaxations and responses to fields and strains, for 1 phase, in our DFT code (96 atoms): 734 s on 16 vCPUs (AMD EPYC).", "the phases relaxed again in r²SCAN, in our DFT code, with steps from PET-MAD (96 atoms): 113 s on 8 vCPUs (Intel Xeon).", "r²SCAN relaxations and responses to fields and strains, for 1 phase, in our DFT code (96 atoms): 1,390 s on 16 vCPUs (Intel Xeon).", "the phases relaxed again in PBEsol, in our DFT code, with steps from PET-MAD (96 atoms): 63 s on 8 vCPUs (AMD EPYC).", "PBEsol relaxations and responses to fields and strains, for 1 phase, in our DFT code (96 atoms): 464 s on 16 vCPUs (AMD EPYC).", "the phases relaxed again in LDA, in our DFT code, with steps from PET-MAD (96 atoms): 273 s on 8 vCPUs (Intel Xeon).", "LDA relaxations and responses to fields and strains, for 1 phase, in our DFT code (96 atoms): 402 s on 16 vCPUs (AMD EPYC).", "HSE06 single points in our DFT code, with a search for lower electronic states (96 atoms): 12 s on one H100."]}